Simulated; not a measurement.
{"formula": "Cs2TiGe3O9", "space_group": "P6_3/m", "property": "spin–orbit splittings at the band edges", "method": {"name": "r²SCAN with spin–orbit coupling", "program": "dft", "known_error": "In our tests on 11 semiconductors with no atom heavier than tellurium, r²SCAN's split-off energies were typically 5% under the measured ones (in Carrier and Wei, arXiv:cond-mat/0403409), while its gaps are usually too narrow, and its spin splittings have had only one test against measurement (Sakano et al., arXiv:1205.3005)."}, "notes": ["The bands, and so the gap, were made self-consistent with spin–orbit coupling, with no atom moved.", "The crystal has an inversion, which with time reversal keeps every level twofold, so no band's spins are split.", "The remaining notes are on the crystal's structure and ground state.", "In a wide-gap oxide of Ti, V, Nb, Ta, Mo or W, the gap in r²SCAN is typically 0 to 15% below the measured edge of absorption, by our tests."], "structure": {"cell": {"a": 7.219, "c": 10.425}, "sites": [["Cs", "4f", "1/3", "2/3", 0.0573], ["Ti", "2b", 0, 0, 0], ["Ge", "6h", 0.3694, 0.1398, 0.25], ["O", "6h", 0.4948, 0.4226, 0.25], ["O", "12i", 0.0339, 0.7962, 0.6077]], "relaxed_in": "r²SCAN", "starting_structure": "a measured one from the Crystallography Open Database"}, "values": {"r²SCAN_gap_without_the_coupling_eV": 3.64, "r²SCAN_gap_with_the_coupling_eV": 3.64, "valence_top_at": "M", "conduction_bottom_at": "Γ", "valence_spin_splitting_meV": 0, "valence_spin_splitting_coefficient_α_eV_Å": 0, "conduction_spin_splitting_meV": 0, "conduction_spin_splitting_coefficient_α_eV_Å": 0}, "ground_state": {"method": "r²SCAN", "program": "dft", "energy_above_hull_meV_per_atom": 0, "magnetic_order": "none"}, "notes_on_the_results": {"notes": ["Without the coupling, the conduction edge at Γ has three levels within 247 meV. With it, the second pair of levels there lies 234 meV higher than the first, and the third 259 meV higher. The closest fit to one threefold level has a split-off energy of 35 meV. That doesn't count as a value, since unrelated levels can fit so small an energy by chance.", "Without the coupling, the valence edge isn't a threefold level that lies clear of the other bands, so it gets no split-off energy."]}, "run_times": {"this_property": ["r²SCAN+SOC single point with band energies (30 atoms, 48 k-points, with a search for the band edges over many further k-points): 24 s on 16 vCPUs (AMD EPYC)."]}}